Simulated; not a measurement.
{"formula": "GaF3", "space_group": "R-3c", "property": "the gap and the moments in HISS, a hybrid with two range separations", "method": {"name": "a middle-range hybrid, starting from the crystal as relaxed in r²SCAN", "program": "dft", "run_in": "HISS", "in_general": "HISS has exact exchange only at middle range (Lucero et al., 2012). Spin–orbit coupling and zero-point motion are left out. Allowing for those, in our tests it usually beat HSE06 in main-group semiconductors above 1.5 eV (tetrahedral ones mostly within 0.3), copper and silver halides, and wide-gap ionic crystals, though there it stays too narrow. Narrower gaps were too wide, and transition-metal oxides' by up to 3 eV. The DFT code gives the levels and the moments, and our own scripts find the band edges among them.", "caveats": ["The authors of HISS fitted its three parameters partly to the band gaps of a small set of solids, and this crystal may have been among them."]}, "notes": ["The DFT code calculated the crystal as relaxed in r²SCAN, with no atom moved, in HISS, which has exact exchange only at middle range, on PBE: at most 36%, where two electrons are 0.8 Å apart, and none where they meet or are far apart."], "values": {"band_gap_by_HISS_in_eV": 9.11, "excess_of_the_least_direct_gap_over_the_band_gap_by_HISS_in_eV": 0.04}, "structure": {"cell": {"a": 4.937, "c": 13.103}, "sites": [["Ga", "6b", 0, 0, 0], ["F", "18e", 0.3807, 0, 0.25]], "relaxed_in": "r²SCAN", "starting_structure": "a measured one from the Crystallography Open Database"}, "notes_on_the_results": {"notes": ["Band gap (HISS): 9.11 eV, indirect, from the zone-boundary point k = (0, 0.5, 1) to Γ. The least direct gap is 9.15 eV, at Γ. r²SCAN's own gap is 6.22 eV, from a point near k = (0.11, 0.11, 0) to Γ, and its least direct gap is 6.24 eV. Here k is in the reciprocal axes of the conventional cell."]}, "run_times": {"this_calculation": ["HISS single point with band energies (8 atoms, 4×4×4 k-mesh, bands at 2 k-points): 16 s on 16 vCPUs (Intel Xeon)."]}}